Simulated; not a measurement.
{"material": "amorphous SiO₂/largely crystalline HfO₂ with an oxide layer of 75% Hg and 25% Ta", "family": "dipole layers between amorphous silica and largely crystalline hafnia", "design": {"dopant": "Hg", "codopant": "Ta", "share": 25}, "added_cations_1e14_per_cm2": {"Hg": 5.44, "Ta": 1.81}, "method": "Learned potentials made this structure. NEP89 quenched the two films, and PET-MAD relaxed them, and then, with every mass set to 25 u, melted the middle of the stack at 5000 K, held it at 3200 K for 4.5 ps, cooled it to 1400 K in 9 ps and then to 100 K, and relaxed it. r²SCAN at 500 eV (PAW, Γ point, dipole correction) then relaxed it for up to 12 steps, towards 0.12 eV/Å. Atoms tagged 0 stayed where the potentials put them, and those tagged 2 moved as one body. The undoped stacks' and crystalline oxides' values were calculated beforehand in the DFT code, with the same PAW files. A threshold shift is the vacuum step of a blank, which is the same stack with a layer of HfO₂, less this stack's.", "check_against_measurements": "This method missed its check: for six elements, differences between mean shifts were 0.32 V off, where 0.25 was allowed and predicting no change gives 0.44. That supports a large change's direction, and not its size. The other quantities are unchecked. No measured shift was compared for Hg.", "limits": "There is no silicon channel, gate metal or fixed charge, and the layer was put at the interface by hand. The potentials have no explicit long-range electrostatics. PET-MAD's energies favour large dipoles more than r²SCAN's do, so it probably exaggerates differences between layers. The slab's free faces can set its gap. The melt's height is fixed by an assumed volume for each oxide, which the added thickness mostly repeats.", "note": "This is one small glass. Its step scatters from glass to glass by 0.6 to 1.2 V, depending on the layer, so only the mean of many is a prediction. A state's shares are as the DFT code divides it among the atoms, and another division would give other shares.", "zero_of_the_shifts": "The blank only adds HfO₂ to HfO₂, which should shift nothing, yet its vacuum step lies 0.26 ± 0.05 V from that of the stack with no layer, for an unknown cause. So the zero of these shifts is unsure by about that much, and those from the blank were mostly more negative than the measured ones.", "left_out_of_the_mean_because": "the gap was under 0.2 eV", "r2SCAN": {"vacuum_step_hafnia_less_silica_eV": -0.794, "slab_gap_eV": 0.041, "highest_filled_state_shares": {"Si": 0.01, "O": 0.37, "Hf": 0.01, "Hg": 0.61, "Ta": 0.0}, "lowest_empty_state_shares": {"Si": 0.0, "O": 0.88, "Hf": 0.03, "Hg": 0.08, "Ta": 0.0}, "threshold_shift_V": -1.348, "largest_force_left_eV_per_angstrom": 0.098, "dopants": {"Hg": {"effective_coordination_number": 3.44, "oxygen_bond_angstrom": 2.278, "share_of_its_oxygens_on_Si": 0.67, "share_of_its_oxygens_on_Hf": 0.39}, "Ta": {"effective_coordination_number": 5.07, "oxygen_bond_angstrom": 1.936, "share_of_its_oxygens_on_Si": 0.45, "share_of_its_oxygens_on_Hf": 0.55}}, "Si_O_Si_bridges": 40, "oxygens_on_one_Si": 16, "O_O_bonds": 0}, "structure_from_the_learned_potentials": {"cell_angstrom": [10.5, 10.5, 29.0], "elements": "Si Si O O O Si O Si Si O O Si O O Si O O O O O O Si O O Si Si Si Si O O O Si O O O O Si O Si O O O O O Si O O O Si O O Si O Si O O Si O O O Si O Si O O O O O Si O Si O Hf O Hf O O O O O O O O O Hf Hf Hf Hf O O O O O O O Hf Hf Hf O O O O O Hf Hf O O O O Hf O Hf O O O Hf O Hf Hf O Hf O O Hf O O O O Hf Hf Hf O Hf O O O O O Hf O Hf O O O O Hg O O Hg O Hg O Hg Ta O O O O Hg O Hg Ta O", "tags": "1101001110111000010010110100001001100010000000110111110001011111001110111111111111212121212221121122212222212222121221221212122121211121211112221111111111111111111", "positions_angstrom": [[7.142, 8.502, 12.089], [5.689, 7.518, 9.426], [6.332, 1.3, 5.083], [4.361, 3.574, 11.371], [5.314, 8.679, 8.29], [4.929, 1.329, 5.936], [4.883, 2.802, 13.954], [8.77, 4.338, 10.282], [0.169, 10.499, 16.299], [9.841, 3.925, 6.81], [8.343, 4.841, 13.694], [6.09, 9.966, 14.852], [9.416, 2.942, 10.826], [1.359, 10.039, 5.329], [8.41, 9.022, 7.277], [3.289, 8.158, 5.51], [5.456, 6.79, 6.306], [7.514, 7.036, 12.708], [3.045, 9.826, 7.522], [9.927, 9.384, 6.848], [4.457, 6.543, 9.89], [8.284, 3.799, 7.271], [1.275, 1.843, 11.268], [0.517, 2.793, 18.303], [10.483, 0.13, 5.974], [9.361, 4.02, 14.683], [7.74, 1.018, 5.857], [6.879, 6.454, 7.0], [4.402, 2.863, 6.016], [0.426, 1.409, 6.844], [10.002, 0.412, 9.944], [3.821, 6.833, 6.289], [3.861, 0.31, 5.246], [7.56, 4.813, 11.226], [2.556, 2.76, 15.38], [8.003, 7.577, 6.672], [0.567, 2.962, 7.236], [3.082, 6.84, 7.767], [0.079, 1.986, 10.181], [7.867, 2.301, 6.844], [8.279, 9.181, 8.869], [9.19, 0.723, 5.103], [6.716, 6.516, 8.62], [3.444, 5.372, 5.662], [4.472, 10.071, 8.296], [1.948, 3.514, 6.662], [6.459, 9.345, 13.321], [4.205, 10.469, 9.832], [2.856, 9.693, 5.892], [7.581, 10.272, 18.261], [2.986, 4.505, 13.413], [3.324, 5.828, 8.973], [6.199, 8.227, 10.791], [2.092, 4.167, 14.741], [8.104, 3.951, 8.863], [0.556, 2.949, 8.854], [3.469, 4.04, 6.612], [10.485, 8.143, 9.898], [7.447, 10.14, 6.639], [5.182, 6.46, 15.499], [7.211, 5.411, 12.686], [0.751, 10.489, 14.796], [0.555, 6.642, 10.393], [1.862, 5.901, 9.698], [3.98, 4.497, 8.117], [5.157, 0.792, 7.47], [1.037, 6.901, 11.912], [8.988, 3.937, 16.269], [4.475, 3.974, 12.944], [7.414, 4.981, 6.576], [9.384, 9.372, 10.068], [8.532, 9.19, 11.484], [7.59, 6.366, 19.807], [9.758, 9.15, 16.565], [7.728, 1.208, 19.764], [4.243, 10.18, 18.174], [7.236, 0.574, 15.192], [9.595, 0.147, 19.742], [2.495, 2.546, 20.308], [1.261, 0.035, 17.508], [2.592, 7.94, 20.228], [7.562, 5.0, 18.266], [2.401, 9.558, 23.909], [5.808, 5.262, 20.029], [2.399, 2.874, 22.383], [9.462, 4.008, 18.476], [5.899, 8.123, 22.389], [9.245, 9.029, 18.591], [4.149, 6.72, 21.903], [5.951, 2.63, 20.132], [9.401, 9.554, 23.914], [7.649, 9.242, 22.096], [2.399, 1.498, 23.856], [9.383, 5.3, 20.119], [2.358, 0.123, 19.809], [4.151, 0.209, 23.481], [5.929, 9.124, 18.611], [4.418, 2.071, 15.771], [2.4, 6.748, 23.858], [0.65, 9.242, 22.093], [0.652, 6.721, 21.902], [9.256, 7.845, 20.282], [0.649, 3.992, 22.09], [5.9, 2.875, 22.383], [7.651, 0.208, 23.482], [2.397, 4.307, 23.91], [7.648, 6.722, 21.903], [0.112, 5.594, 17.989], [4.148, 1.471, 21.899], [7.65, 5.458, 23.482], [0.652, 1.47, 21.898], [9.4, 2.874, 22.383], [9.332, 2.636, 20.266], [5.901, 4.303, 23.912], [9.582, 1.169, 16.619], [4.149, 5.458, 23.484], [7.651, 1.47, 21.899], [5.931, 3.79, 18.427], [0.65, 5.458, 23.481], [9.4, 6.745, 23.856], [0.785, 1.496, 19.7], [4.15, 3.992, 22.095], [2.328, 5.426, 19.826], [9.4, 8.124, 22.387], [5.886, 0.117, 20.042], [4.153, 9.244, 22.092], [9.4, 1.494, 23.852], [4.381, 5.089, 17.907], [2.401, 8.124, 22.386], [2.518, 9.086, 18.447], [0.651, 0.209, 23.479], [2.568, 7.961, 16.574], [4.067, 6.317, 19.848], [6.161, 8.878, 16.068], [5.899, 9.552, 23.917], [0.64, 8.146, 18.622], [9.4, 4.305, 23.91], [9.393, 6.511, 15.212], [4.114, 1.249, 19.667], [7.803, 2.456, 18.135], [0.624, 6.445, 19.771], [5.901, 1.492, 23.85], [7.65, 3.992, 22.093], [5.897, 6.743, 23.858], [5.665, 5.124, 12.996], [4.194, 1.774, 10.636], [6.23, 2.964, 16.27], [7.617, 7.739, 18.273], [0.938, 1.015, 13.104], [4.684, 0.244, 15.017], [10.332, 6.905, 13.468], [5.935, 7.877, 20.261], [0.613, 7.107, 16.378], [3.836, 6.413, 16.622], [4.426, 2.305, 17.932], [8.856, 2.492, 14.36], [0.462, 4.229, 14.371], [2.417, 5.373, 15.771], [7.642, 7.469, 15.738], [9.837, 5.572, 10.198], [2.881, 9.197, 12.313], [8.01, 2.059, 16.066], [4.321, 7.608, 18.239]]}, "structure_after_r2SCAN": {"cell_angstrom": [10.5, 10.5, 29.0], "elements": "Si Si O O O Si O Si Si O O Si O O Si O O O O O O Si O O Si Si Si Si O O O Si O O O O Si O Si O O O O O Si O O O Si O O Si O Si O O Si O O O Si O Si O O O O O Si O Si O Hf O Hf O O O O O O O O O Hf Hf Hf Hf O O O O O O O Hf Hf Hf O O O O O Hf Hf O O O O Hf O Hf O O O Hf O Hf Hf O Hf O O Hf O O O O Hf Hf Hf O Hf O O O O O Hf O Hf O O O O Hg O O Hg O Hg O Hg Ta O O O O Hg O Hg Ta O", "tags": "1101001110111000010010110100001001100010000000110111110001011111001110111111111111212121212221121122212222212222121221221212122121211121211112221111111111111111111", "positions_angstrom": [[7.304, 8.441, 12.004], [5.701, 7.516, 9.415], [6.332, 1.3, 5.083], [4.768, 3.676, 11.075], [5.314, 8.679, 8.29], [4.929, 1.329, 5.936], [5.155, 2.681, 13.596], [8.86, 4.294, 10.242], [0.558, 10.44, 16.065], [9.841, 3.925, 6.81], [8.637, 4.826, 13.552], [6.356, 9.912, 14.733], [9.495, 2.904, 10.817], [1.359, 10.039, 5.329], [8.41, 9.022, 7.277], [3.289, 8.158, 5.51], [5.456, 6.79, 6.306], [7.736, 6.997, 12.625], [3.045, 9.826, 7.522], [9.927, 9.384, 6.848], [4.455, 6.567, 9.891], [8.284, 3.799, 7.271], [1.418, 1.824, 11.142], [0.964, 2.644, 17.908], [10.483, 0.13, 5.974], [9.719, 3.948, 14.409], [7.74, 1.018, 5.857], [6.879, 6.454, 7.0], [4.402, 2.863, 6.016], [0.426, 1.409, 6.844], [10.08, 0.389, 9.889], [3.821, 6.833, 6.289], [3.861, 0.31, 5.246], [7.65, 4.766, 11.171], [2.901, 2.745, 15.133], [8.003, 7.577, 6.672], [0.567, 2.962, 7.236], [3.082, 6.84, 7.767], [0.148, 1.956, 10.145], [7.867, 2.301, 6.844], [8.279, 9.181, 8.869], [9.19, 0.723, 5.103], [6.716, 6.516, 8.62], [3.444, 5.372, 5.662], [4.472, 10.071, 8.296], [1.948, 3.514, 6.662], [6.626, 9.261, 13.234], [4.213, 10.489, 9.827], [2.856, 9.693, 5.892], [8.039, 10.183, 17.959], [3.252, 4.405, 13.073], [3.354, 5.817, 8.958], [6.282, 8.185, 10.773], [2.433, 4.127, 14.449], [8.104, 3.951, 8.863], [0.556, 2.949, 8.854], [3.469, 4.04, 6.612], [10.53, 8.113, 9.736], [7.447, 10.14, 6.639], [5.668, 6.492, 15.236], [7.428, 5.385, 12.622], [1.326, 10.449, 14.652], [0.609, 6.637, 10.273], [1.88, 5.816, 9.633], [3.98, 4.497, 8.117], [5.157, 0.792, 7.47], [1.166, 7.016, 11.744], [9.409, 3.834, 15.998], [4.777, 3.941, 12.674], [7.414, 4.981, 6.576], [9.464, 9.355, 9.988], [8.672, 9.149, 11.425], [8.049, 6.261, 19.484], [10.165, 9.081, 16.255], [8.157, 1.106, 19.445], [4.651, 10.102, 17.885], [7.524, 0.523, 14.956], [10.019, 0.035, 19.461], [2.905, 2.447, 19.896], [1.556, -0.026, 17.381], [3.007, 7.816, 19.884], [8.022, 4.92, 17.928], [2.853, 9.453, 23.567], [6.275, 5.127, 19.692], [2.851, 2.768, 22.042], [9.897, 3.889, 18.144], [6.35, 8.017, 22.047], [9.691, 8.94, 18.273], [4.601, 6.614, 21.561], [6.393, 2.509, 19.79], [9.853, 9.449, 23.572], [8.101, 9.136, 21.754], [2.85, 1.392, 23.514], [9.835, 5.193, 19.763], [2.833, 0.01, 19.597], [4.603, 0.103, 23.139], [6.367, 9.041, 18.248], [4.778, 2.067, 15.471], [2.852, 6.643, 23.517], [1.102, 9.136, 21.751], [1.104, 6.615, 21.56], [9.724, 7.717, 19.935], [1.101, 3.886, 21.749], [6.351, 2.769, 22.042], [8.102, 0.102, 23.14], [2.849, 4.201, 23.568], [8.1, 6.616, 21.561], [0.736, 5.364, 17.688], [4.6, 1.365, 21.558], [8.102, 5.352, 23.14], [1.104, 1.364, 21.556], [9.852, 2.768, 22.041], [9.798, 2.532, 19.882], [6.353, 4.197, 23.571], [9.963, 1.107, 16.287], [4.601, 5.352, 23.142], [8.103, 1.364, 21.557], [6.379, 3.697, 18.089], [1.102, 5.352, 23.139], [9.852, 6.639, 23.514], [1.188, 1.333, 19.335], [4.602, 3.887, 21.753], [2.818, 5.361, 19.583], [9.852, 8.018, 22.046], [6.339, -0.005, 19.714], [4.605, 9.139, 21.75], [9.852, 1.388, 23.51], [4.822, 5.034, 17.558], [2.853, 8.019, 22.044], [2.937, 9.006, 18.153], [1.102, 0.103, 23.138], [2.972, 7.922, 16.259], [4.611, 6.243, 19.522], [6.499, 8.877, 15.979], [6.351, 9.446, 23.576], [1.076, 8.006, 18.268], [9.852, 4.199, 23.569], [9.727, 6.443, 15.099], [4.616, 1.136, 19.342], [8.187, 2.364, 17.799], [1.057, 6.343, 19.458], [6.353, 1.387, 23.509], [8.102, 3.887, 21.752], [6.349, 6.638, 23.516], [5.892, 5.111, 12.977], [4.419, 1.852, 10.457], [6.619, 2.973, 15.92], [8.077, 7.644, 17.956], [1.257, 0.947, 12.94], [4.951, 0.189, 14.88], [10.533, 6.941, 13.33], [6.346, 7.736, 19.894], [1.038, 7.02, 16.059], [4.27, 6.376, 16.304], [4.867, 2.233, 17.622], [9.212, 2.433, 14.046], [0.809, 4.206, 14.099], [2.865, 5.358, 15.418], [7.863, 7.242, 15.571], [9.897, 5.553, 10.178], [3.264, 8.996, 12.3], [8.37, 2.0, 15.757], [4.726, 7.542, 17.91]]}, "run_times": ["melt and quench of 2 cells with the learned potential PET-MAD, 64 runs (163 atoms): 2,090 to 4,747 s each on 4 vCPUs (AMD EPYC, Intel Xeon).", "r²SCAN relaxation, 121 runs (163 atoms): 178 to 1,068 s each on 16 vCPUs (AMD EPYC, Intel Xeon).", "HSE06 single point, 3 runs (163 atoms): 569 to 988 s each on 16 vCPUs (AMD EPYC, Intel Xeon)."]}